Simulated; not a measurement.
{"formula": "TiO2", "space_group": "I4_1/amd", "property": "thermal expansion", "method": {"name": "the quasi-harmonic approximation to first order (Grüneisen's relation), by finite displacements in r²SCAN", "program": "The DFT code for the forces and stresses, with our own scripts for the phonons and their sums", "known_error": "In our test of r²SCAN on 31 insulators without moments, mostly simple and all bonded in three dimensions, the mean coefficient near 300 K was typically 9% from the measured one, and nine in ten were within 20%, while the seven whose axes were compared, all uniaxial, were typically 1 × 10⁻⁶/K off along an axis and 4 at worst, which a crystal that expands more may exceed."}, "notes": ["The phonons are frozen waves at 9 special wavevectors, in supercells of up to 24 atoms, with the crystal pulled and pushed by up to 0.8%.", "The modes and the stiffness are kept as at 0 K, so above 300 K a real crystal's coefficient usually rises further than these do.", "The full quasi-harmonic approximation, which lets the crystal soften as it swells, tends to overshoot in insulators. Here it takes each frequency as a straight line in the strain, which raised its value by 1 to 8% in our test on seven cubic crystals.", "In our test, a finer set of wavevectors typically moved the Grüneisen parameter of a group of modes by under 0.1, but by up to 0.4, and its mean frequency by up to 6%.", "Left out are defects, melting and other changes of phase, and any anharmonicity beyond the modes' shift with strain.", "A mean coefficient is over the directions, and at one temperature unless a range is named. The bulk moduli are Reuss's bound. Those at 0 and 300 K are the static lattice's at those temperatures' volumes, so they have only the softening that comes from swelling. The modes are grouped by frequency, and their Grüneisen parameters are weighted by heat capacity. Those, the thermal pressures and any compliances are at the volume of 0 K with zero-point motion, and the mean coefficient is the thermal pressure over three times the modulus there.", "The remaining notes are on the crystal's structure and ground state.", "The gap in r²SCAN is typically 20 to 30% too narrow, by our tests."], "structure": {"origin_choice": 2, "cell": {"a": 3.778, "c": 9.584}, "sites": [["Ti", "4a", 0, 0.75, 0.125], ["O", "8e", 0, 0.25, 0.0823]], "relaxed_in": "r²SCAN", "starting_structure": "a measured one from the Crystallography Open Database"}, "values": {"mean_linear_expansion_at_300_K_1e-6_per_K": 6.1, "expansion_by_axis_at_300_K_1e-6_per_K": {"a": 7.0, "b": 7.0, "c": 4.3}, "thermal_pressure_by_axis_at_300_K_MPa_per_K": {"a": 4.2, "b": 4.2, "c": 3.0}, "compliances_at_0_K_per_TPa": {"S11 + S12": 3.42, "S13": -2.46, "S33": 8.36}, "mean_linear_expansion_by_temperature_1e-6_per_K": {"100 K": 1.9, "200 K": 4.6, "300 K": 6.1, "400 K": 6.9, "500 K": 7.4, "700 K": 7.8, "1000 K": 8.1, "1300 K": 8.2}, "mean_linear_expansion_from_300_to_1000_K_1e-6_per_K": 7.5, "fully_quasi_harmonic_expansion_at_300_K_1e-6_per_K": 6.4, "mean_gruneisen_parameter_at_300_K": 1.27, "mean_frequency_by_third_of_the_modes_cm-1": {"lowest": 176, "middle": 361, "highest": 615}, "gruneisen_parameter_by_third_of_the_modes": {"lowest": 1.1, "middle": 1.5, "highest": 1.3}, "part_of_mean_expansion_by_third_of_the_modes_1e-6_per_K": {"lowest": 2.3, "middle": 2.5, "highest": 1.4}, "thermal_pressure_at_300_K_MPa_per_K": 3.4, "zero_point_swelling_percent_of_volume": 0.71, "volume_at_300_K_Å3_per_atom": 11.51, "density_at_300_K_g_per_cm3": 3.84, "static_bulk_modulus_GPa": 190, "bulk_modulus_at_0_K_GPa": 186, "bulk_modulus_at_300_K_GPa": 185, "heat_capacity_at_constant_pressure_at_300_K_J_per_K_mol_atoms": 18.7, "specific_heat_at_300_K_J_per_g_K": 0.703}, "measured": ["The measured bulk modulus is 179 GPa, at room temperature, by x-ray diffraction under pressure, on a single crystal (Arlt et al., Physical Review B, 2000).", "The measured heat capacity is 18.44 J/(K·mol of atoms), at 298 K (assessed by Robie and Hemingway, U.S. Geological Survey Bulletin 2131, 1995).", "The measured linear thermal expansion is 5.78 × 10⁻⁶/K, at 298 K, by synchrotron x-ray diffraction, on a powder (Hummer et al., 2007).", "The measured linear thermal expansion is 8.43 × 10⁻⁶/K, along c, at 298 K, by synchrotron x-ray diffraction, on a powder (Hummer et al., 2007).", "The measured linear thermal expansion is 4.47 × 10⁻⁶/K, in the basal plane, at 298 K, by synchrotron x-ray diffraction, on a powder (Hummer et al., 2007).", "Measured on TiO2 (rutile, P42/mnm): Grüneisen parameter 1.657 (298 K, thermal, from Hill average bulk modulus, resonance).", "Measured on TiO2 (rutile, P42/mnm): Grüneisen parameter 1.3 (298 K).", "Measured on TiO2 (phase not stated): Grüneisen parameter 1.72.", "Measured: bulk modulus 179 GPa (anatase, single crystal, 298 K, high-pressure single-crystal X-ray diffraction).", "Measured: bulk modulus 178 GPa (powder, high-pressure X-ray diffraction).", "Measured: bulk modulus 190 GPa (anatase, 298 K, isothermal).", "Measured: density 3.9 g/cm³ (anatase).", "Measured: density 3.84 g/cm³ (anatase).", "Measured: density 3.9 g/cm³ (anatase, specific gravity).", "Measured: heat capacity 55.48 J/(mol K) (anatase, 298 K).", "Measured: heat capacity 55.3 J/(mol K) (anatase, 298.15 K).", "Measured: heat capacity 55.3 J/(mol K), or 18.4 J/(K·mol of atoms) (anatase, 298.15 K).", "Measured: linear thermal expansion coefficient 10.2 10⁻⁶/K (anatase, polycrystal).", "Measured: linear thermal expansion coefficient 4.68 10⁻⁶/K (anatase, in the basal plane, 313 K).", "Measured: linear thermal expansion coefficient 8.19 10⁻⁶/K (anatase, along c, 313 K).", "Measured: linear thermal expansion coefficient 7.38 10⁻⁶/K (anatase, along c, 273 K, leading term of polynomial fit to data).", "Measured: linear thermal expansion coefficient 6.6724 10⁻⁶/K (anatase, along c, 290.5 K).", "Measured: volume 11.37 Å³/atom (298 K, diffraction).", "Measured: volume 11.36 Å³/atom (diffraction)."], "ground_state": {"method": "r²SCAN", "program": "dft", "energy_above_hull_meV_per_atom": 0, "magnetic_order": "none"}, "notes_on_the_results": {"notes": ["The wavevectors were chosen by the learned potentials PET-OMAD and PET-MAD, which give 8.1 and 8.2 × 10⁻⁶/K for the mean coefficient, on structures that the potentials relaxed and DFT didn't. In our tests such a set typically missed a denser one's mean coefficient by 1%, and one time in ten by 4%, and an axis by three times as much.", "Modes with a negative Grüneisen parameter cancel 7% of what the rest adds to the mean coefficient.", "In DFT the crystal passes our test of stability at the wavevectors that give these numbers, near the volume that zero-point motion gives it. It is stable throughout the zone in the learned potentials PET-OMAD, PET-MAD and PET-OMat, on structures that the potentials relaxed and DFT didn't.", "A separate calculation of its harmonic spectrum, by frozen waves, found no imaginary mode at its own wavevectors."]}, "run_times": {"this_property": ["The learned potential PET-OMAD, relaxation, and quasi-harmonic phonons in supercells (6-atom unit cell): 72 s on 4 vCPUs (AMD EPYC).", "The learned potential PET-MAD, relaxation, and quasi-harmonic phonons in supercells (6-atom unit cell): 1.9 min on 4 vCPUs (AMD EPYC).", "The learned potential PET-OMat, relaxation, and quasi-harmonic phonons in supercells (6-atom unit cell): 74 s on 4 vCPUs (Intel Xeon).", "r²SCAN single point, 12 runs (6 atoms, 400 k-points): 3 to 12 s each on 4 vCPUs (Intel Xeon), summing to 99 s.", "r²SCAN single point, 160 runs (24 atoms): from 8 s (50 k-points) to 32 s (72 k-points) on 16 vCPUs, summing to 38 min.", "Together these used 10 vCPU-hours."]}}